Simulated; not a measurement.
{"formula": "NiHf2S4", "space_group": "C2/m", "property": "relaxed structure and formation energy", "method": {"name": "r²SCAN", "program": "dft", "known_error": "On magnetic metals in our tests, it missed measured formation enthalpies by 0.08 eV per atom and volumes by 2% on average. Its competing phases and elements may have used any of our builds. Put on one zero, their energies agreed within 0.13 meV per atom in nine of ten, but about one magnetic run in fifty ended in another state."}, "notes": ["A learned potential took the relaxation's first steps, and DFT finished it. No distortion of lower symmetry was looked for, except any that an order of spins or orbitals brings, so the crystal may be unstable against one.", "The values with spin–orbit coupling rest on a further run, with no atom moved and the spins started along c. All the others leave it out.", "The hull is built from a list of measured and predicted phases of these elements, in the same method. Most of those were relaxed by a learned potential and then loosely by DFT, which in a few left the potential's cell as it was.", "In our tests the cohesive energies of 22 transition metals missed by 0.4 eV per atom on average, and a compound carries its elements' errors in proportion.", "The states at the Fermi level are averaged over about 0.1 eV.", "A label such as S1 counts that element's sites, in the structure's order.", "The relaxed crystal is itself among the listed phases, one from the Materials Project.", "Without a U, r²SCAN can turn an insulating sulfide or selenide with moments into a metal, as r²SCAN did GaV₄S₈ in our tests, though most such metals had no gap in HSE06 either.", "r²SCAN can give a metal moments that are too large, or that the real one lacks, and can choose the wrong order."], "values": {"formation_energy_eV_per_atom": -1.441, "energy_above_hull_meV_per_atom": 106, "cohesive_energy_eV_per_atom": 5.61, "band_gap_eV": 0.0, "states_at_fermi_level_per_eV_per_atom": 0.2, "unenhanced_sommerfeld_coefficient_mJ_per_K2_per_mol_of_atoms": 0.48, "density_g_per_cm3": 7.16, "volume_Å3_per_atom": 18.03, "magnetic_order": "antiferromagnetic", "kind_of_order_is_decided_in_this_method": true, "net_moment_μB_per_formula_unit": 0.0, "formation_energy_with_spin_orbit_eV_per_atom": -1.437, "band_gap_with_spin_orbit_eV": 0.0, "states_at_fermi_level_with_spin_orbit_per_eV_per_atom": 0.2, "dimensions_of_bonding": 3, "is_polar": false, "nearest_neighbours_Å": {"Ni–S": 2.38, "Hf–S": 2.52}, "neighbours": {"Ni": "6 S (2 at 2.38 and 4 at 2.47 Å) and 2 Hf at 2.98 Å [NiS₆ octahedron]", "Hf": "6 S at 2.52 to 2.58 Å and 1 Ni at 2.98 Å [HfS₆ octahedron, angles 85 to 92°]", "S1": "1 Ni at 2.38 Å and 3 Hf (2 at 2.52 and 1 at 2.56 Å)", "S2": "2 Ni at 2.47 Å and 3 Hf (1 at 2.53 and 2 at 2.58 Å)"}, "shortest_distances_of_other_pairs_Å": {"Hf–Hf": 3.53, "Ni–Ni": 3.55}, "lowest_mixture_of_other_formulas": [{"formula": "HfS2", "space_group": "P-3m1", "share_of_atoms": 0.857, "formation_energy_eV_per_atom": -1.804, "structure_is_from": "the Materials Project"}, {"formula": "Ni", "share_of_atoms": 0.143}], "energy_above_that_mixture_meV_per_atom": 106}, "structure": {"cell": {"a": 13.032, "b": 3.552, "c": 6.149, "beta": 117.52}, "sites": [["Ni", "2a", 0, 0, 0], ["Hf", "4i", 0.2581, 0, 0.2557], ["S", "4i", 0.1173, 0, 0.7964], ["S", "4i", 0.3796, 0, 0.7177]], "relaxed_in": "r²SCAN", "before_relaxation": {"source": "a calculated one from the Alexandria database", "space_group": "C2/m", "cell": {"a": 13.025, "b": 3.554, "c": 6.148, "beta": 117.4}, "sites": [["Ni", "2a", 0, 0, 0], ["Hf", "4i", 0.2571, 0, 0.2552], ["S", "4i", 0.1169, 0, 0.7959], ["S", "4i", 0.3807, 0, 0.7177]]}}, "notes_on_the_results": {"notes": ["Through its 6 S, Ni shares faces with 2 Hf, edges with 2 Ni, and corners with 12 Hf. Through its 6 S, Hf shares a face with 1 Ni, edges with 6 Hf, and corners with 6 Ni.", "The formation energy is relative to ferromagnetic fcc Ni, hcp Hf and orthorhombic S₈.", "Another structure of this formula, one built by analogy with a form of NiZr₂S₄, in space group Cm, lies 93 meV per atom below the crystal. That structure has a formation energy of −1.533 eV per atom and 19.0 Å³ per atom, and is listed with 7 atoms in its primitive cell. On its own mesh of k-points, that structure's gap is 0.3 eV in r²SCAN (a full calculation, which looks between those k-points, may find it up to 1 eV narrower, or closed).", "It has no gap, as the valence and conduction bands overlap, by at least 0.52 eV.", "With spin–orbit coupling it has no gap, as the valence and conduction bands overlap by at least 0.50 eV. Without it there is none, as they overlap by at least 0.52 eV. The two overlaps come from different k-points, so a change in them needn't all be the coupling's."]}, "run_times": {"relaxation_and_ground_state": ["The learned potential PET-OMat, first guess at the structure, which DFT may not use (7 atoms): 7 s on 4 vCPUs (Intel Xeon).", "r²SCAN single point, 5 runs (7 atoms): from 14 s (240 k-points, light settings) to 57 s (288 k-points, spin-polarised, light settings) on 4 vCPUs (Intel Xeon), summing to 2.4 min.", "r²SCAN single point, 8 runs (spin-polarised): from 10 s (7 atoms, 360 k-points, light settings) to 72 s (28 atoms, 72 k-points, light settings) on 16 vCPUs (Intel Xeon), summing to 4.6 min.", "r²SCAN relaxation, 2 runs (spin-polarised): 18 s (7 atoms, 324 k-points, 6 steps) and 90 s (14 atoms, 225 k-points, 5 steps) on 16 vCPUs (Intel Xeon).", "r²SCAN single point (14 atoms, 120 k-points, spin-polarised, light settings): 5.5 min on 16 vCPUs (Intel Xeon).", "r²SCAN single point with band energies, 3 runs (14 atoms, 384 k-points, spin-polarised): from 34 s (bands at 38 k-points) to 71 s (bands at 262 k-points) on 16 vCPUs (Intel Xeon), summing to 2.4 min.", "r²SCAN single point with density of states (14 atoms, 100 k-points, 800-point k-mesh for the density of states, spin-polarised): 22 s on 16 vCPUs (Intel Xeon).", "r²SCAN+SOC single point with density of states (14 atoms, 100 k-points, 800-point k-mesh for the density of states): 1.8 min on 16 vCPUs (Intel Xeon).", "r²SCAN+SOC single point with band energies (14 atoms, 100 k-points, bands at 12 k-points): 50 s on 16 vCPUs (Intel Xeon).", "Together these used 4.8 vCPU-hours."]}}